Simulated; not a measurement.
{"fragment": "cyclo[C(CH3)(SiI)CHCHCHCH]", "formula": "SiC6H7I", "face": "HfSi(210)", "about": "Part of a network of reactions for the thermal atomic layer deposition of HfSi on itself. The slab was cut from the crystal at rev-vdW-DF2's lattice (a = 6.878, b = 3.778, c = 5.234 Å), and is 6.0 Å thick, with its lowest 42% of atoms held and Si outermost. In rev-vdW-DF2 it had the lowest surface energy of 39 endings of 9 low-index faces that aren't polar, each in its smallest cell, at chemical potentials midway between those of the film's equilibria with its two neighbouring solids. In rev-vdW-DF2's tests of this slab with Cl, CO and an adatom, a finer k-mesh than the energies' moved an energy of adsorption by up to 0.004 eV (0.2%), a wider cell (where the site was the same) by 0.009 eV (0.5%), and more held layers by 0.07 eV (4.1%), where the percentages are of those energies' mean size.", "method": "Plane-wave PAW DFT. rev-vdW-DF2 made the structures and vibrations, from starts that learned potentials proposed, and r²SCAN+rVV10, optB88-vdW and RPBE are single points on those structures. optB88-vdW is close kin to rev-vdW-DF2, so their agreement shows little, and RPBE has no dispersion, so it binds large fragments too weakly. A star marks what is adsorbed. Each fragment is alone in its cell on a clean face, where a film that grows is crowded and rough. Energies are electronic, with no zero-point energy unless they say so. The slab is Hf24Si24, with its lowest 20 atoms held, in a cell of 1.07 nm² by 25 Å, with a dipole correction. Its k-mesh is 2×2 shifted for structures and 3×3 for energies, which are extrapolated from a Gaussian smearing of 0.2 eV. Each energy had a search for lower electronic states. rev-vdW-DF2's also tested for a magnet, and the other methods have spin only where it found one. Free molecules and solids were relaxed in rev-vdW-DF2 too, in cells and meshes of their own, and each method has one cutoff for them and the slab. Atoms count as bonded within 1.22 times the sum of their covalent radii plus 0.1 Å, and hollows of different stacking aren't told apart. Wavenumbers are with the slab held still, so by the reduced mass the stretch of a bond to one of its atoms is too low, by up to about half where that atom is much the lighter.", "search": "The learned potential PET-MAD relaxed 112 starts, which were made by docking it at random sites. It then tried 96 changes to the lowest. Another learned potential relaxed 144 more starts. DFT relaxed 5 of the proposed structures.", "known_errors": ["Against 9 binding energies of H, O and small molecules on Ru, Rh and Ir, derived from measurements, the mean absolute error was 0.33 eV (29% of the mean size) in rev-vdW-DF2, 0.49 (43%) in r²SCAN+rVV10, 0.33 (29%) in optB88-vdW and 0.29 (25%) in RPBE. In rev-vdW-DF2, all of them were too strong. RPBE's error is mostly that of NH₃ and two alkanes, which it binds too weakly or not at all. In rev-vdW-DF2, 7 differences between them of over 0.2 eV (0.61 on average) were 25% off, and 100% had the right sign. So rev-vdW-DF2 missed our pass mark (0.2 eV and 25%, with differences under 50% off and 85% right in sign). Trends between faces are barely tested. No measured case had a halogen, a precursor or a large ligand, or was on Mo or a compound.", "A random 75 early fragments were searched again, about three times as hard and from another seed. In rev-vdW-DF2 that found a state over 0.1 eV lower (3% of a mean formation energy) in 6 of them, by at most 0.8 eV. The larger ones among them had had about 50 to 65 starts on PET-MAD, where later ones have 112."], "first_starts_that_became_something_else_on_PET-MAD": {"cyclo[C(CH3)(Si)CHCHCHCH]* + I*": 26, "[CH3][C]12[CH][CH][CH][CH]1[Si]2[I]*": 25, "[CH3][C]12[CH][CH][CH][CH]1[Si]2* + I*": 6, "(MeCp)* + I* + Si*": 3, "others": 7}, "formation_energy_eV": {"reaction": "6 CH4(g) + SiH4(g) + HI(g) → cyclo[C(CH3)(SiI)CHCHCHCH]* + 11 H2(g)", "rev-vdW-DF2": 3.71, "r²SCAN+rVV10": 4.54, "optB88-vdW": 3.68, "RPBE": 6.14, "range": "2.46 eV, 54% of their mean size (0.86 eV without RPBE)", "signs": "agree"}, "in_rev-vdW-DF2": {"bonded": "Si to 2 Hf and 1 Si; I to 1 Hf; C to 1 Hf (×2)", "bonds_to_the_slab_Å": {"Si6–Si(s)": [2.35], "Si6–Hf(s)": [2.59, 3.25], "I7–Hf(s)": [2.93], "C12–Hf(s)": [2.79], "C14–Hf(s)": [2.74]}, "own_bonds_Å": {"C1–C5": 1.53, "C5–Si6": 1.99, "Si6–I7": 2.85, "C5–C8": 1.48, "C8–C10": 1.37, "C10–C12": 1.45, "C5–C14": 1.5, "C12–C14": 1.39}, "bader_charge_e": -0.64, "bader_charges_e": {"C1": 0.04, "C5": -0.5, "Si6": 0.52, "I7": -0.49, "C8": -0.04, "C10": -0.04, "C12": -0.13, "C14": -0.19}, "work_function_eV": {"clean": 4.4, "with_it": 4.15}, "d_band_centre_of_the_bonded_atoms_when_clean_eV": 1.4, "largest_move_of_a_slab_atom_Å": 0.21, "wavenumbers_cm-1": "33 48 51 75 92 102 136 149 185 204 236 252 282 324 418 558 567 696 721 756 798 834 853 902 945 1005 1028 1037 1061 1147 1184 1263 1349 1366 1405 1436 1443 1497 2933 2997 3016 3078 3095 3105 3127", "poses_and_their_eV_above_it_on_the_structures_mesh": [["Si to 2 Hf and 1 Si; I to 1 Hf; C to 1 Hf (×2)", 0.0], ["Si to 2 Hf and 1 Si; I to 1 Hf; C to 1 Si; C to 1 Hf (×2)", 0.32]], "structure_Å": "C1 0.00 0.00 4.19; H2 0.81 0.64 4.58; H3 -0.83 0.65 3.88; H4 -0.35 -0.65 5.01; C5 0.50 -0.86 3.02; Si6 0.92 0.36 1.50; I7 3.23 1.58 2.64; C8 1.64 -1.77 3.27; H9 2.59 -1.43 3.69; C10 1.35 -3.02 2.82; H11 2.02 -3.88 2.83; C12 -0.01 -3.04 2.31; H13 -0.57 -3.93 2.03; C14 -0.53 -1.75 2.40; H15 -1.58 -1.48 2.32; Hf(s) 0.14 1.12 -0.85; Hf(s) 3.47 1.33 -0.27; Si(s) 1.91 -1.02 -0.13; Hf(s) -0.47 -2.18 -0.30"}, "doubts": ["Some of these results are doubtful; see the notes after them."], "notes_on_the_results": {"doubts": ["In DFT 3 of its 5 starts didn't stay whole, and the lowest of those became cyclo[C(CH3)(Si)CHCHCHCH]* + I*, so this minimum may be a high and short-lived one, whose energy is no guide to how strongly the face binds it."]}, "run_times": ["a search for a fragment's poses with the learned potential PET-MAD (63 atoms): 740 s on 16 vCPUs (Intel Xeon).", "relaxations with a learned potential, and not DFT (63 atoms): 24 s on one shared H100.", "rev-vdW-DF2 relaxation of a slab, 6 runs (48 to 63 atoms): 69 to 775 s each on 16 vCPUs (AMD EPYC, Intel Xeon).", "rev-vdW-DF2 single point on a slab, with a search for lower electronic states, 3 runs (48 to 63 atoms): 46 to 222 s each on 16 vCPUs (AMD EPYC).", "r²SCAN+rVV10 single point on a slab, with a search for lower electronic states, 2 runs (48 to 63 atoms): 94 to 332 s each on 16 vCPUs (AMD EPYC, Intel Xeon).", "optB88-vdW single point on a slab, with a search for lower electronic states, 2 runs (48 to 63 atoms): 46 to 55 s each on 16 vCPUs (AMD EPYC, Intel Xeon).", "RPBE single point on a slab, with a search for lower electronic states, 2 runs (48 to 63 atoms): 33 to 56 s each on 16 vCPUs (AMD EPYC).", "rev-vdW-DF2 force constants of an adsorbate by finite differences in the DFT code, 3 runs (63 atoms): 436 to 1,995 s each on 16 vCPUs (AMD EPYC, Intel Xeon)."]}